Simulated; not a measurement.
{"formula": "KInSe2", "space_group": "C2/c", "property": "band gap under pressure", "method": {"name": "r²SCAN+rVV10, from cells of slightly less and more volume with the shape and atoms relaxed, at 0 K", "program": "dft", "known_error": "In our tests of r²SCAN on nine mostly stiff crystals without moments, the gap's dE/d ln V was on average 1.0 eV from the measured one and its dE/dP 7 meV per GPa, though a soft crystal's error per GPa can be many times that."}, "notes": ["The remaining notes are on the crystal's structure and ground state.", "A real form can lie above another if it is made at high pressure or temperature. DFT can also misrank two forms, as r²SCAN puts rutile above anatase, and hcp Co above bcc.", "The gap in r²SCAN+rVV10 is typically 20 to 30% too narrow, by our tests."], "caution": "Some of these results are doubtful; see the notes after them.", "values": {"gap_slope_with_pressure_meV_per_GPa": null, "gap_slope_with_log_volume_eV": null, "least_direct_gap_slope_with_log_volume_eV": null, "hydrostatic_bulk_modulus_GPa": null}, "structure": {"cell": {"a": 11.438, "b": 11.441, "c": 15.463, "beta": 98.7}, "sites": [["K", "8f", 0.0174, 0.1684, 0.3853], ["K", "8f", 0.232, 0.416, 0.1218], ["In", "8f", 0.1019, 0.1977, 0.6515], ["In", "8f", 0.146, 0.4461, 0.8425], ["Se", "4e", 0, 0.4131, 0.25], ["Se", "4e", 0, 0.9402, 0.25], ["Se", "8f", 0.0587, 0.3107, 0.9495], ["Se", "8f", 0.1989, 0.0599, 0.5505], ["Se", "8f", 0.238, 0.1737, 0.2596]], "relaxed_in": "r²SCAN+rVV10", "starting_structure": "a measured one from the Crystallography Open Database"}, "ground_state": {"method": "r²SCAN+rVV10", "program": "dft", "energy_above_hull_meV_per_atom": 13, "band_gap_eV": 2.06, "magnetic_order": "none"}, "notes_on_the_results": {"notes": ["Under pressure the cell's shape doesn't follow smoothly, so the numbers that follow may be far off, and don't count as results. With 2% less and more volume (steps of 0.02 in ln V), and the shape and atoms relaxed, the pressure changes by +0.41 and −0.45 GPa, which is a bulk modulus of 21.5 GPa. Each 1% of volume changes a by 0.28%, b by 0.27% and c by 0.56%, and the angles too. The r²SCAN+rVV10 gap changes by +11 meV when squeezed and by −20 meV when stretched. Those make no single slope. The squeezed side alone gives a dE/d ln V of −0.53 eV and the stretched side −1.01, and neither counts as a result. The least direct gap changes by +11 meV when squeezed and by −20 meV when stretched. Those make no single slope. The squeezed side alone gives a dE/d ln V of −0.53 eV and the stretched side −1.01, and neither counts as a result.", "The remaining notes are on the crystal's structure and ground state.", "The crystal lies 13 meV per atom above another structure of this formula, one built by analogy with a form of KTlSe₂, in space group I4/mcm."]}, "run_times": {"this_property": ["r²SCAN+rVV10 relaxation in a fixed cell, 9 runs (32 atoms, 48 k-points): from 46 s (3 steps) to 2.3 min (6 steps) on 16 vCPUs, summing to 13 min.", "r²SCAN+rVV10 single point with band energies, 3 runs (32 atoms, 12 k-points): from 28 s to 59 s (both of those: bands at 31 k-points) on 16 vCPUs (Intel Xeon), summing to 2.3 min.", "Together these used 4.1 vCPU-hours."]}}